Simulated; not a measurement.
{"formula": "Y8P3Te4S", "space_group": "R-3m", "property": "surface energy and work function", "of": {"face": "(0 0 0 1)", "terminations": ["half a plane of Te, with 4 Y at 2.04 Å beneath it as cut", "half a plane of Te, with 4 Y at 2.04 Å beneath it as cut"]}, "method": {"name": "r²SCAN+rVV10 on a slab", "program": "dft", "known_error": "In our r²SCAN tests, work functions were 0.2 eV too low on average and up to 0.7 (37 faces of 16 crystals), and five elements' mean surface energies within 21% of measurement; compounds' are untested."}, "notes": ["The surface stress is rough: in our test on one face of a metal, it went from 0.8 to 1.9 N/m with the mesh and the thickness.", "The cut leaves half of one plane on each side, and a face that ends in a whole plane can have very different values.", "The cut breaks 20.7 Y–Te (3.10 to 3.13 Å) bonds per nm², for the two new faces together.", "The slab's two sides end in the same planes, but their atoms may lie differently, so its energy and stress are their means, and any pair of numbers has one for each.", "The slab is bare and stoichiometric. A learned potential (PET-OMat) chose its cut and starting positions, from which r²SCAN+rVV10 relaxed it, with its middle held. A reconstruction may have been missed, and no other thickness was tried.", "The values leave out spin–orbit coupling."], "values": {"mean_surface_energy_J_per_m2": 1.2, "work_function_eV": [4.67, 4.66], "mean_tensile_surface_stress_averaged_over_directions_N_per_m": 0.9, "outer_atoms_move_out_from_slab_middle_A": [{"Te": -0.04}, {"Te": -0.05}]}, "structure": {"cell": {"a": 8.191, "c": 21.029}, "sites": [["Y", "6c", 0, 0, 0.2366], ["Y", "18h", 0.1647, 0.8353, 0.097], ["P", "9d", 0.5, 0, 0.5], ["Te", "3a", 0, 0, 0], ["Te", "9e", 0.5, 0, 0], ["S", "3b", 0, 0, 0.5]], "relaxed_in": "r²SCAN+rVV10", "starting_structure": "a calculated one from the Alexandria database", "slab": {"atoms": 32, "thickness_A": 14.0, "surface_cell": {"a": 8.19, "b": 8.19, "gamma": 120.0}}}, "ground_state": {"method": "r²SCAN+rVV10", "program": "dft", "energy_above_hull_meV_per_atom": 14, "magnetic_order": "none"}, "run_times": {"this_property": ["The learned potential PET-OMat, first guess at the structure, which DFT may not use (16 atoms): 8 s on 4 vCPUs (AMD EPYC).", "The learned potential PET-OMat, screening and relaxations of candidate slabs, 3 runs (at most 112 atoms): from 30 s (1 face) to 2.9 min (13 faces) on 16 vCPUs, summing to 4.3 min.", "r²SCAN+rVV10 relaxation in a fixed cell, 4 runs (32 atoms, 25 k-points, cell with vacuum): from 28 s (4 steps) to 3.0 min (6 steps) on 16 vCPUs, summing to 5.9 min.", "r²SCAN+rVV10 single point, 7 runs: from 26 s (16 atoms, 490 k-points) to 1.7 min (32 atoms, 49 k-points, cell with vacuum) on 16 vCPUs, summing to 8.3 min.", "Together these used 5.0 vCPU-hours.", "These runs were for 4 cuts of its faces together."]}}